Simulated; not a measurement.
{"formula": "RbH2PO4", "space_group": "I-42d", "property": "relaxed structure and ground state", "method": {"name": "r²SCAN+D3", "program": "dft", "in_general": "The crystal is relaxed with density functional theory in a plane-wave PAW code, using r²SCAN+D3, with spin. That is r²SCAN, a meta-GGA functional, with the D3(BJ) correction for dispersion forces. DFT starts from a learned potential's guess (PET-MAD or PET-OMat) where that lies near the starting structure, and from the starting structure too where the guess goes far. A few collinear magnetic orders are tried wherever a moment survives, and the relaxation keeps the starting symmetry unless such an order lowers it. All this is at 0 K, for perfectly ordered crystals, without zero-point energy, spin–orbit coupling or a Hubbard U. D3 adds an attraction between pairs of atoms, whose strength goes by their elements and their numbers of neighbours. It is used with Becke–Johnson damping and without its three-body term. D4 has one, but its pair terms differ too, since they depend on charges and have other fitted numbers. In the binding between layers, chains or molecules, that difference outweighed the triples in about half of 38 crystals that we compared. For some elements the pairs' strength can change abruptly with the number of neighbours, which put steps of up to 75 meV per atom in the energies of their measured crystals as we scaled the cells. Such steps turned up with Cr, Mn, Fe, Co, Ni, Ge, Mo, Tc, Ru, Pd, In, Sn, W, Re, Tl and Pb, though seldom with some of them.", "caveats": ["In the real crystal, the H of each of the shortest hydrogen bonds lies in one of two places at random. Here it lies midway between them."]}, "structure": {"cell": {"a": 7.513, "c": 7.217}, "sites": [["Rb", "4a", 0, 0, 0], ["H", "8d", 0.3615, 0.25, 0.125], ["P", "4b", 0, 0, 0.5], ["O", "16e", 0.0907, 0.6426, 0.8716]], "relaxed_in": "r²SCAN+D3", "starting_structure": "a calculated one from the Materials Project", "before_relaxation": {"space_group": "I-42d", "cell": {"a": 7.63, "c": 7.481}, "sites": [["Rb", "4a", 0, 0, 0], ["H", "8d", 0.3651, 0.25, 0.125], ["P", "4b", 0, 0, 0.5], ["O", "16e", 0.0918, 0.6406, 0.8681]]}}, "values": {"volume_Å3_per_atom": 12.73, "density_g_per_cm3": 2.98, "formation_energy_eV_per_atom": -1.979, "band_gap_eV": 6.3, "least_direct_gap_eV": 6.33, "magnetic_order": "none"}, "notes_on_the_results": {"notes": ["Relaxed RbH₂PO₄: space group I-42d, 16 atoms in the primitive cell, 12.73 Å³ per atom, 2.98 g/cm³", "Neighbours: Rb has 8 O (4 at 2.92 and 4 at 3.01 Å). H has 2 O at 1.20 Å (177° apart). P has 4 O at 1.54 Å. O has 1 H at 1.20 Å, 1 P at 1.54 Å and 2 Rb at 2.92 and 3.01 Å.", "Formation energy: −1.979 eV per atom, from bcc Rb (space group Im-3m), H₂ molecules, black P (space group Cmce; measured enthalpies start from red P or else from white P, which lies higher) and O₂ molecules.", "Magnetism: no moments survive from a start with parallel spins.", "Band gap (r²SCAN+D3): 6.30 eV, indirect, from a point near k = (0.29, 0.29, 0.04) to Γ. The least direct gap is 6.33 eV, at Γ. Here k is in the reciprocal axes of the conventional cell."]}, "run_times": {"this_calculation": ["The learned potential PET-MAD, first guess at the structure, which DFT may not use (16 atoms): 11 s on 4 vCPUs (AMD EPYC).", "r²SCAN+D3 single point, 2 runs (16 atoms): 9 s (192 k-points) and 23 s (45 k-points, spin-polarised) on 4 vCPUs.", "r²SCAN+D3 relaxation (16 atoms, 45 k-points, 6 steps): 29 s on 4 vCPUs (Intel Xeon).", "r²SCAN+D3 single point with band energies, 2 runs (16 atoms, 45 k-points): 8 s (bands at 10 k-points) and 13 s (bands at 36 k-points) on 4 vCPUs.", "s-dftd3, D3 dispersion energies at several volumes (16 atoms): 1 s on 4 vCPUs (Intel Xeon).", "Together these used 6.3 vCPU-minutes."]}}